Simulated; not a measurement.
{"formula": "C19H13N", "space_group": "P-1", "property": "relaxed structure and formation energy", "method": {"name": "r²SCAN+rVV10", "program": "dft", "known_error": "On molecular and organic crystals with hydrogen in our tests, none with a Hubbard U, it put 14 formation energies 0.1 eV per atom below their measured enthalpies, and made volumes 5% too small, on average. Its competing phases and elements may have used any of our builds. Put on one zero, their energies agreed within 0.13 meV per atom in nine of ten, but about one magnetic run in fifty ended in another state."}, "notes": ["The hull is built from a list of measured and predicted phases of these elements, in the same method. Most of those were relaxed by a learned potential and then loosely by DFT, which in a few left the potential's cell as it was.", "The formation energy leaves out zero-point energy, which matters with so much hydrogen.", "The cohesive energy is relative to free atoms, and not to free molecules.", "An organic compound can lie far above the hull and still keep, since its bonds change only over high barriers.", "The groups are judged by their atoms' distances, and leave out bonds to metals.", "A label such as C1 counts that element's sites, in the structure's order.", "The formation energy is relative to graphite, H₂ molecules and N₂ molecules.", "Our list of phases has no other structure of this formula, so none was compared.", "In a crystal of molecules, the gap in r²SCAN+rVV10 was typically 35 to 45% narrower than by G₀W₀ in our tests."], "structure": {"cell": {"a": 6.109, "b": 9.875, "c": 10.691, "alpha": 104.46, "beta": 105.44, "gamma": 89.99}, "sites": [["C", "2i", 0.0082, 0.3055, 0.3712], ["C", "2i", 0.0534, 0.6992, 0.7666], ["C", "2i", 0.0578, 0.751, 0.4276], ["C", "2i", 0.091, 0.2684, 0.8496], ["C", "2i", 0.1068, 0.6657, 0.2005], ["C", "2i", 0.1352, 0.1874, 0.6259], ["C", "2i", 0.1277, 0.7596, 0.5734], ["C", "2i", 0.1831, 0.675, 0.341], ["C", "2i", 0.2089, 0.1964, 0.7644], ["C", "2i", 0.2295, 0.5888, 0.1145], ["C", "2i", 0.2537, 0.7693, 0.85], ["C", "2i", 0.2642, 0.0222, 0.178], ["C", "2i", 0.3456, 0.0272, 0.3158], ["C", "2i", 0.3348, 0.835, 0.6587], ["C", "2i", 0.3781, 0.6054, 0.3882], ["C", "2i", 0.3925, 0.0896, 0.1216], ["C", "2i", 0.3984, 0.8376, 0.798], ["C", "2i", 0.4176, 0.5222, 0.1638], ["C", "2i", 0.4923, 0.5305, 0.3021], ["H", "2i", 0.0596, 0.3539, 0.1951], ["H", "2i", 0.103, 0.9652, 0.1197], ["H", "2i", 0.1481, 0.2777, 0.9569], ["H", "2i", 0.166, 0.3624, 0.4359], ["H", "2i", 0.1689, 0.5809, 0.0077], ["H", "2i", 0.2331, 0.1312, 0.5609], ["H", "2i", 0.2498, 0.9711, 0.3619], ["H", "2i", 0.3044, 0.7737, 0.9564], ["H", "2i", 0.3625, 0.1473, 0.8028], ["H", "2i", 0.338, 0.0867, 0.0156], ["H", "2i", 0.3572, 0.5214, 0.6601], ["H", "2i", 0.4375, 0.6126, 0.4947], ["H", "2i", 0.5096, 0.4629, 0.097], ["N", "2i", 0.4634, 0.9037, 0.6048]], "relaxed_in": "r²SCAN+rVV10", "before_relaxation": {"source": "a measured one from the Crystallography Open Database", "space_group": "P-1", "cell": {"a": 6.178, "b": 10.039, "c": 10.883, "alpha": 104.54, "beta": 106.43, "gamma": 90}, "sites": [["C", "2i", 0.0018, 0.3101, 0.3748], ["C", "2i", 0.0598, 0.6961, 0.7616], ["C", "2i", 0.0605, 0.7464, 0.4275], ["C", "2i", 0.0886, 0.2666, 0.8454], ["C", "2i", 0.1059, 0.6657, 0.2039], ["C", "2i", 0.1268, 0.1896, 0.6249], ["C", "2i", 0.1333, 0.7537, 0.5724], ["C", "2i", 0.1816, 0.671, 0.3411], ["C", "2i", 0.2019, 0.1962, 0.7614], ["C", "2i", 0.2289, 0.5911, 0.1205], ["C", "2i", 0.2566, 0.7666, 0.8451], ["C", "2i", 0.26, 0.0247, 0.1718], ["C", "2i", 0.3308, 0.0304, 0.3079], ["C", "2i", 0.3399, 0.8293, 0.6586], ["C", "2i", 0.3677, 0.6011, 0.3903], ["C", "2i", 0.3916, 0.091, 0.1205], ["C", "2i", 0.4019, 0.8345, 0.7959], ["C", "2i", 0.4118, 0.5244, 0.1711], ["C", "2i", 0.4774, 0.5305, 0.307], ["H", "2i", 0.0364, 0.349, 0.2046], ["H", "2i", 0.1215, 0.9751, 0.1161], ["H", "2i", 0.1402, 0.2703, 0.9372], ["H", "2i", 0.1398, 0.3594, 0.4316], ["H", "2i", 0.1837, 0.5877, 0.0287], ["H", "2i", 0.2076, 0.1399, 0.5679], ["H", "2i", 0.239, 0.9824, 0.3421], ["H", "2i", 0.2968, 0.7702, 0.9369], ["H", "2i", 0.3323, 0.1513, 0.7952], ["H", "2i", 0.3451, 0.0874, 0.0287], ["H", "2i", 0.3961, 0.517, 0.6587], ["H", "2i", 0.4166, 0.6033, 0.4819], ["H", "2i", 0.4937, 0.4743, 0.115], ["N", "2i", 0.4761, 0.899, 0.6085]]}}, "values": {"formation_energy_eV_per_atom": 0.026, "energy_above_hull_meV_per_atom": 168, "cohesive_energy_eV_per_atom": 5.48, "band_gap_eV": 2.62, "gap_is_direct": false, "least_direct_gap_eV": 2.71, "density_g_per_cm3": 1.41, "volume_Å3_per_atom": 9.1, "magnetic_order": "none", "covalent_groups_of_non_metals_per_formula_unit": {"C19H13N": 1}, "dimensions_of_bonding": 0, "is_polar": false, "nearest_neighbours_Å": {"C–H": 1.08, "C–N": 1.32, "C–C": 1.37}, "neighbours": {"C1, C2, C4, C6, C9, C10, C11, C12, C15, C16, C18 and C19": "1 H at 1.08 to 1.09 Å and 2 C at 1.37 to 1.42 Å (C–C–C 119 to 122°)", "C3, C5, C7, C8 and C17": "3 C at 1.38 to 1.48 Å", "C13": "1 H at 1.09 Å, 1 N at 1.32 Å and 1 C at 1.41 Å (N–C–C 124°)", "C14": "1 N at 1.36 Å and 2 C at 1.43 Å", "H1, H2, H3, H4, H5, H6, H7, H8, H9, H10, H11, H12 and H13": "1 C at 1.08 to 1.09 Å", "N": "2 C at 1.32 and 1.36 Å (118° apart)"}, "lowest_mixture_of_other_formulas": [{"formula": "C", "share_of_atoms": 0.5}, {"formula": "CH4", "space_group": "I-43m", "share_of_atoms": 0.379, "formation_energy_eV_per_atom": -0.258, "structure_is_from": "the Materials Project"}, {"formula": "NH3", "space_group": "P2_13", "share_of_atoms": 0.121, "formation_energy_eV_per_atom": -0.365, "structure_is_from": "the Materials Project"}], "energy_above_that_mixture_meV_per_atom": 168}, "measured": ["Measured at 100 K: a = 6.178 Å, b = 10.039 Å, c = 10.883 Å, α = 104.54°, β = 106.43° and γ = 90.00° (Kanu et al., Acta Crystallographica E, 2011; COD 2231597). The relaxed volume is 3.9% smaller. In the measured cell, the relaxed fractional coordinates put every atom but H within 0.12 Å of its measured place, and every H within 0.27 Å. A measured place of H is often rough, above all where it was found with X-rays, which hardly see H and put it too near the atom that it is bonded to."], "notes_on_the_results": {"notes": ["DFT reaches this structure both by itself and after a learned potential has taken the relaxation's first steps. No distortion of lower symmetry was looked for, except any that an order of spins or orbitals brings, so the crystal may be unstable against one.", "The strongest bonds, judged by their lengths, form separate C₁₉H₁₃N groups, and the shortest contact between those is H–H at 2.32 Å. Between atoms other than H it is C–C at 3.34 Å.", "No moments survive from a start with parallel spins.", "The band gap is indirect, from the zone-boundary point k = (0.5, −0.5, 0) to Γ. The least direct gap lies at the zone-boundary point k = (0.5, −0.5, 0). Here k is in the reciprocal axes of the conventional cell."]}, "run_times": {"relaxation_and_ground_state": ["The learned potential PET-MAD, first guess at the structure, which DFT may not use (66 atoms): 44 s on 4 vCPUs (AMD EPYC).", "r²SCAN+rVV10 single point, 2 runs (66 atoms, 16 k-points, spin-polarised): 23 to 26 s each on 16 vCPUs (Intel Xeon).", "r²SCAN+rVV10 relaxation, 3 runs (66 atoms): from 23 s (12 k-points, 10 steps) to 59 s (16 k-points, 11 steps) on 16 vCPUs (Intel Xeon), summing to 2.1 min.", "r²SCAN+rVV10 single point with band energies, 3 runs (66 atoms, 16 k-points): from 14 s (bands at 15 k-points) to 36 s (bands at 92 k-points) on 16 vCPUs (Intel Xeon), summing to 74 s.", "Together these used 70 vCPU-minutes."]}}